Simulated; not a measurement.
{"formula": "CeN", "space_group": "Fm-3m", "property": "the band gap in LAK, TASK, mTASK or HLE17, semilocal stand-ins for a hybrid", "method": {"name": "a meta-GGA made for gaps, starting from the crystal as relaxed in r²SCAN", "program": "VASP 6.6.1", "settings": {"functional": "LAK"}, "in_general": "Each meta-GGA is self-consistent on the ground state's structure and magnetic order, without spin–orbit coupling. In our tests against measured gaps, mean errors for s–p semiconductors and wide-gap insulators were: TASK +0.1 and −0.5 eV, mTASK +0.4 and +0.5, LAK −0.2 and −2.4, HLE17 −0.3 and −1.7, and r²SCAN −0.6 and −2.5. All were low for oxides with empty d shells, and TASK averaged −0.7 in oxides and fluorides. VASP gives the levels, and our own scripts find the band edges. Any check in GPAW calls Libxc through a wrapper of our own for LAK and HLE17, and makes some of its PAW files afresh."}, "values": {"band_gap_in_LAK_in_eV": null, "excess_of_the_least_direct_gap_over_the_band_gap_in_LAK_in_eV": null}, "structure": {"cell": {"a": 5.08}, "sites": [["Ce", "4a", 0, 0, 0], ["N", "4b", 0.5, 0.5, 0.5]], "relaxed_in": "r²SCAN", "starting_structure": "a measured one from the Crystallography Open Database"}, "notes_on_the_results": {"notes": ["Band gap in LAK, by VASP, on the structure and in the magnetic order that r²SCAN gave: not settled, since the run in r²SCAN from which it starts did not keep the ground state's moments."]}, "run_times": {"this_calculation": ["VASP, r²SCAN starting ground state, with its SCF unconverged (2 atoms, 9×9×9 k-mesh, spin-polarised): 49 s on 16 vCPUs (AMD EPYC)."]}}